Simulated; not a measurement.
{"formula": "HgI2Cl", "space_group": "P1", "property": "relaxed structure and formation energy", "method": {"name": "r²SCAN+rVV10", "program": "dft", "known_error": "On crystals of molecules or chains in our tests, it missed measured formation enthalpies by 0.07 eV per atom and volumes by 3% on average. Its competing phases and elements may have used any of our builds. Put on one zero, their energies agreed within 0.13 meV per atom in nine of ten, but about one magnetic run in fifty ended in another state."}, "notes": ["The values with spin–orbit coupling rest on a further run, with no atom moved. All the others leave it out.", "The hull is built from a list of measured and predicted phases of these elements, in the same method. Most of those were relaxed by a learned potential and then loosely by DFT, which in a few left the potential's cell as it was.", "The cohesive energy is relative to free atoms, and not to free molecules.", "A label such as Hg1 counts that element's sites, in the structure's order.", "The formation energy is relative to solid Hg, solid I₂ and Cl₂ molecules.", "Our list of phases has no other structure of this formula, so none was compared.", "In a crystal of molecules, the gap in r²SCAN+rVV10 was typically 35 to 45% narrower than by G₀W₀ in our tests.", "With spin–orbit coupling a gap in r²SCAN+rVV10 is usually too narrow, so it needn't be nearer the real one than the gap without."], "caution": "Some of these results are doubtful; see the notes after them.", "values": {"formation_energy_eV_per_atom": -0.414, "energy_above_hull_meV_per_atom": 28, "cohesive_energy_eV_per_atom": 1.65, "band_gap_eV": 2.02, "gap_is_direct": false, "least_direct_gap_eV": 2.13, "density_g_per_cm3": 5.67, "volume_Å3_per_atom": 35.89, "magnetic_order": "none", "formation_energy_with_spin_orbit_eV_per_atom": -0.409, "band_gap_with_spin_orbit_eV": 1.79, "least_direct_gap_with_spin_orbit_eV": 1.9, "dimensions_of_bonding": 0, "is_polar": true, "nearest_neighbours_Å": {"Hg–Cl": 2.34, "Hg–I": 2.61, "I–I": 2.77}, "neighbours": {"Hg1": "1 Cl at 2.34 Å and 3 I (1 at 2.61, 1 at 3.45 and 1 at 3.53 Å) [HgClI₃, with angles of 84 to 175°; 2 more Cl at 3.33 to 3.38 Å]", "Hg2": "1 Cl at 2.36 Å and 4 I (1 at 2.63, 1 at 3.16 and 2 at 3.55 to 3.58 Å) [1 more Cl at 3.49 Å]", "I1": "2 Hg at 2.63 and 3.53 Å and 1 I at 3.24 Å", "I2": "1 I at 2.77 Å and 1 Hg at 3.58 Å (I–I–Hg 86°)", "I3": "3 Hg (1 at 2.61, 1 at 3.16 and 1 at 3.55 Å, the nearest two 92° apart)", "I4": "2 I at 2.77 and 3.24 Å and 1 Hg at 3.45 Å", "Cl1 and Cl2": "1 Hg at 2.34 to 2.36 Å"}, "lowest_mixture_of_other_formulas": [{"formula": "HgCl2", "space_group": "Pnma", "share_of_atoms": 0.375, "formation_energy_eV_per_atom": -0.845, "structure_is_from": "the Materials Project"}, {"formula": "HgI2", "space_group": "Cmc2_1", "share_of_atoms": 0.375, "formation_energy_eV_per_atom": -0.332, "structure_is_from": "the Materials Project"}, {"formula": "I2", "share_of_atoms": 0.25}], "energy_above_that_mixture_meV_per_atom": 28}, "structure": {"cell": {"a": 6.689, "b": 7.093, "c": 7.274, "alpha": 64.09, "beta": 73.97, "gamma": 69.17}, "sites": [["Hg", "1a", 0, 0, 0], ["Hg", "1a", 0.3905, 0.4131, 0.8241], ["I", "1a", 0.3678, 0.8289, 0.613], ["I", "1a", 0.5077, 0.3645, 0.3336], ["I", "1a", 0.9307, 0.4178, 0.7835], ["I", "1a", 0.9012, 0.0854, 0.4526], ["Cl", "1a", 0.0386, 0.6274, 0.1833], ["Cl", "1a", 0.4895, 0.0326, 1.0077]], "relaxed_in": "r²SCAN+rVV10", "before_relaxation": {"source": "a calculated one from the Alexandria database", "space_group": "P1", "cell": {"a": 6.986, "b": 7.638, "c": 7.956, "alpha": 61.42, "beta": 75.38, "gamma": 70.02}, "sites": [["Hg", "1a", 0, 0, 0], ["Hg", "1a", 0.3553, 0.403, 0.7028], ["I", "1a", 0.3354, 0.8076, 0.5468], ["I", "1a", 0.5056, 0.3362, 0.3207], ["I", "1a", 0.8857, 0.3974, 0.7679], ["I", "1a", 0.8902, 0.0643, 0.4295], ["Cl", "1a", 0.0523, 0.6407, 0.1739], ["Cl", "1a", 0.4377, 0.0468, 0.9391]]}}, "notes_on_the_results": {"notes": ["DFT reaches this structure both by itself and after a learned potential has taken the relaxation's first steps. No distortion of lower symmetry was looked for, except any that an order of spins or orbitals brings, so the crystal may be unstable against one.", "The crystal's relaxation moved far from the starting structure.", "Through its 3 I and 1 Cl, Hg1 shares corners with 3 Hg (Hg–I–Hg 85 to 94°). Through its 4 I and 1 Cl, Hg2 shares corners with 5 Hg (Hg–I–Hg 85 to 171°).", "The strongest bonds, judged by their lengths, form separate Hg₂I₄Cl₂ groups, and the shortest contact between those is I–Cl at 3.24 Å.", "No moments survive from a start with parallel spins.", "The band gap is indirect, from a point near k = (0.27, 0.23, −0.16) to a point near k = (0.19, 0, 0.12). The least direct gap lies at a point near k = (0.19, 0, 0.12). Here k is in the reciprocal axes of the conventional cell."]}, "run_times": {"relaxation_and_ground_state": ["The learned potential PET-MAD, first guess at the structure, which DFT may not use (8 atoms): 18 s on 4 vCPUs (Intel Xeon).", "r²SCAN+rVV10 single point, 2 runs (8 atoms): 15 s (3×3×3 k-mesh) and 40 s (36 k-points, spin-polarised) on 4 vCPUs (Intel Xeon).", "r²SCAN+rVV10 single point (8 atoms, 36 k-points, spin-polarised): 13 s on 16 vCPUs (Intel Xeon).", "r²SCAN+rVV10 relaxation, 5 runs (8 atoms): from 6 s (36 k-points, 2 steps) to 22 s (3×3×3 k-mesh, 9 steps) on 16 vCPUs (Intel Xeon), summing to 81 s.", "r²SCAN+rVV10 single point with band energies, 2 runs (8 atoms, 36 k-points): 14 s (bands at 156 k-points) and 17 s (bands at 68 k-points) on 16 vCPUs (Intel Xeon).", "r²SCAN+rVV10 single point with band energies (8 atoms, 36 k-points, bands at 30 k-points): 27 s on 4 vCPUs (Intel Xeon).", "r²SCAN+rVV10+SOC single point with band energies, 2 runs (8 atoms, 3×3×3 k-mesh): 18 s (bands at 15 k-points) and 20 s (with a search for the band edges over many further k-points) on 16 vCPUs (Intel Xeon).", "Together these used 50 vCPU-minutes."]}}